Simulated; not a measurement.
{"formula": "NiSi(BO3)2", "space_group": "R-3", "property": "band gap and magnetic moments under pressure", "method": {"name": "r²SCAN+U (U = 2.4 eV on Ni), from cells of slightly less and more volume with the shape and atoms relaxed, at 0 K", "program": "dft", "known_error": "In our tests of r²SCAN on nine mostly stiff crystals without moments, the gap's dE/d ln V was on average 1.0 eV from the measured one and its dE/dP 7 meV per GPa, though a soft crystal's error per GPa can be many times that, and those tests say nothing of a magnet's slopes."}, "notes": ["The remaining notes are on the crystal's structure and ground state.", "In our tests on oxides of divalent Mn or Ni, the gap in r²SCAN with a U was mostly too narrow, by up to 1.8 eV.", "r²SCAN+U can choose the wrong magnetic order, or give one to a crystal that really has none."], "caution": "Some of these results are doubtful; see the notes after them.", "structure": {"cell": {"a": 4.482, "c": 13.926}, "sites": [["Ni", "3a", 0, 0, 0], ["Si", "3b", 0, 0, 0.5], ["B", "6c", 0, 0, 0.2403], ["O", "18f", 0.0107, 0.3787, 0.9086]], "relaxed_in": "r²SCAN+U (U = 2.4 eV on Ni)", "starting_structure": "a calculated one from the Alexandria database"}, "values": {"gap_slope_with_pressure_meV_per_GPa": null, "gap_slope_with_log_volume_eV": null, "least_direct_gap_slope_with_log_volume_eV": -5.1, "log_moment_slope_with_log_volume": -0.03, "hydrostatic_bulk_modulus_GPa": 197}, "ground_state": {"method": "r²SCAN+U", "program": "dft", "energy_above_hull_meV_per_atom": 47, "band_gap_eV": 4.49, "magnetic_order": "ferromagnetic", "kind_of_order_is_decided_in_this_method": false}, "notes_on_the_results": {"notes": ["With 2% less and more volume (steps of 0.02 in ln V), and the shape and atoms relaxed, in the same magnetic order, the pressure changes by +4.13 and −3.74 GPa, which is a bulk modulus of 197 GPa. Each 1% of volume changes a by 0.23% and c by 0.55%.", "The r²SCAN+U gap changes by +65 meV when squeezed and by −78 meV when stretched. Those make no single slope. The squeezed side alone gives a dE/d ln V of −3.25 eV and the stretched side −3.89, and neither counts as a result.", "The least direct gap changes by +98 meV when squeezed and by −106 meV when stretched, so its dE/d ln V is −5.10 eV and its dE/dP is 25.9 meV per GPa.", "The integral of the spin density's size, which is 0.21 μB per atom, changes by +0.06% when squeezed and by −0.06% when stretched, so d ln m/d ln V is −0.03. The net moment doesn't change.", "The remaining notes are on the crystal's structure and ground state.", "The magnetic order is undecided, since the lowest states are too close to rank with confidence.", "The gap depends on the order: in r²SCAN+U and on the same k-points, another state, with opposed spins and no net moment, has a gap that is 0.08 eV wider."]}, "run_times": {"this_property": ["r²SCAN+U relaxation in a fixed cell, 5 runs (10 atoms, 675 k-points, spin-polarised): from 13 s (1 step) to 21 s (4 steps) on 16 vCPUs (AMD EPYC), summing to 87 s.", "r²SCAN+U single point with band energies, 3 runs (10 atoms, 675 k-points, bands at 68 k-points, spin-polarised): 9 to 11 s each on 16 vCPUs (AMD EPYC), summing to 30 s.", "Together these used 31 vCPU-minutes."]}}